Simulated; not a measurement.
{"material": "Fm-3m Au(100) on I4/mmm HfH₂(101)", "family": "joints between two conductors", "design": {"substrate": "HfH2", "film": "Au", "fit": 1}, "method": "One abrupt interface between two stoichiometric slabs in vacuum, at 0 K, with the film strained to the substrate. Indices are on the axes of each space group's standard setting. Each crystal was relaxed beforehand in r²SCAN+rVV10 in VASP. The learned potential PET-MAD ranked its faces and endings, and with D3 chose the arrangement, and but for magnetic metals and some other magnets set the film's thinning and inner displacements and each slab's far face, which DFT holds as they are. r²SCAN+rVV10 in our DFT code (PAW, 480 eV, dipole correction) relaxed up to 6 Å on each side of the interface, and the same atoms of each slab alone, for up to three pairs of endings. The values are those of the pair with the highest work of separation less the cost of its two cuts, which is the potential's less what the bare slabs gain in DFT.", "check_against_measurements": {"summary": "The works were compared with published values for 30 pairs. The 6 pairs of solid elements, whose values rest on estimated surface energies, were 0.27 J/m² off (root mean square), but the 24 of a metal on a carbide, nitride or boride, mostly measured as liquid drops and then raised by 28% (the median by which the solid metals' calculated surface energies exceed their liquids' measured surface tensions), were 1.3 J/m² too high on average, and their differences hardly beat predicting none (1.15 against 1.26 J/m²). The work functions of 41 faces, nearly all of elements, were 0.31 eV off, and 0.11 eV too low on average. Works between other compounds, and the distance, are unchecked. About a fifth of the library was added after this comparison: most of its magnets, ordered alloys and semimetals, every crystal of over 24 atoms, and those with Pr, Nd or a noble gas.", "properties": {"work of separation": {"bar": "missed, with an error in a change of 1.18 J/m², against a bar of 0.45 and 1.44 for predicting no change", "least_change_taken_as_resolved": "1.45 J/m²"}, "contact potential": {"bar": "missed, with an error in a change of 0.41 eV, against a bar of 0.30 and 0.82 for predicting no change", "least_change_taken_as_resolved": "0.45 eV"}}}, "warnings": ["Nothing tests how far the two crystals would react in time, or whether this interface could be grown. Other faces, endings or oxygen contents can give very different values."], "substrate": {"formula": "HfH2", "space_group": "I4/mmm", "lattice_lengths_A": [3.45, 3.45, 4.309], "face": "(101)", "cells_in_the_ending": 1, "outer_planes_before_relaxing": "H, Hf at 0.7 Å, H at 1.3 Å, H at 2.7 Å", "on_the_relaxed_bare_face": "each element's outermost atom lies at a depth of 0.0 Å for H and 0.9 Å for Hf", "bare_work_function_eV": 3.8}, "film": {"formula": "Au", "space_group": "Fm-3m", "lattice_lengths_A": [4.112, 4.112, 4.112], "face": "(100)", "cells_in_the_ending": 1, "outer_planes_before_relaxing": "Au, Au at 2.1 Å", "note": "The lattice lengths are the unstrained crystal's, and the bare levels the strained film's.", "bare_work_function_eV": 5.15}, "fit": "9 cells of Au(100) on 8 of HfH₂(101), with [013] along [11-1], in 76.2 Å² and 150 atoms; the film is strained by +0.7% and −0.6% in the plane and −0.1% along its normal", "values": {"work_of_separation_J_per_m2": 2.85, "shortest_distance_across_A": 2.4, "contact_potential_eV": 1.35}, "standard_errors": {}, "definitions": {"work_of_separation_J_per_m2": "The energy to part the interface into two relaxed slabs, with the film still strained.", "shortest_distance_across_A": "The shortest distance between an atom of the substrate and one of the film.", "contact_potential_eV": "The film's work function less the substrate's, on the bare faces that join."}, "search": ["the learned potential PET-MAD, with D3's dispersion, relaxed 32 placings, and has a work of separation of 2.92 J/m² for this one", "HfH₂ ends, before relaxing and in one cell of its face, in H, Hf at 0.7 Å, H at 1.3 Å, H at 2.7 Å"], "other_endings": [], "bonding": "shortest distance across 2.40 Å (Au–H, the film's atom first); contacts within 1.17 times their covalent radii and 0.7 Å of both atoms' shortest: Au–Hf 27.6 per nm² at 2.79–3.10 Å", "structure": {"cell_A": [[-6.51, 0.0, 0.0], [2.451, -11.703, 0.0], [0.0, 0.0, 35.84]], "symbols": "H Hf H H Hf H H Hf H H Hf H H Hf H H Hf H H Hf H H Hf H H Hf H H Hf H H Hf H H Hf H H Hf H H Hf H H Hf H H Hf H H Hf H H Hf H H Hf H H Hf H H Hf H H Hf H H Hf H H Hf H H Hf H H Hf H H Hf H H Hf H H Hf H H Hf H H Hf H H Hf H Au Au Au Au Au Au Au Au Au Au Au Au Au Au Au Au Au Au Au Au Au Au Au Au Au Au Au Au Au Au Au Au Au Au Au Au Au Au Au Au Au Au Au Au Au Au Au Au Au Au Au Au Au Au", "substrate_atoms": 96, "positions_from_the_learned_potential_A": [[-1.24, -7.36, 7.06], [-2.84, -6.37, 7.87], [0.19, -8.27, 8.56], [-3.07, -6.22, 9.89], [-0.02, -8.13, 10.63], [-1.64, -7.11, 11.3], [-0.18, -8.03, 12.65], [-1.8, -7.01, 13.32], [-3.41, -6.0, 14.02], [-1.9, -6.96, 15.34], [-2.08, -8.93, 16.06], [-0.46, -7.89, 16.4], [-2.67, -4.44, 7.06], [-4.27, -3.44, 7.87], [-1.23, -5.34, 8.56], [-4.5, -3.3, 9.89], [-1.45, -5.2, 10.63], [-3.07, -4.19, 11.3], [-1.61, -5.1, 12.66], [-3.23, -4.08, 13.33], [-4.84, -3.08, 14.03], [-3.34, -4.04, 15.37], [-3.53, -6.01, 16.06], [-1.91, -4.99, 16.47], [-4.09, -1.51, 7.06], [-5.69, -0.52, 7.87], [-2.66, -2.41, 8.56], [-5.92, -0.37, 9.89], [-2.87, -2.28, 10.63], [-4.5, -1.26, 11.3], [-3.04, -2.18, 12.66], [-4.67, -1.17, 13.31], [-6.27, -0.16, 14.02], [-4.79, -1.12, 15.33], [-4.99, -3.05, 16.07], [-3.35, -2.05, 16.46], [-4.5, -7.36, 7.06], [0.41, -6.37, 7.87], [-3.06, -8.27, 8.56], [0.18, -6.22, 9.89], [-3.27, -8.13, 10.63], [-4.9, -7.11, 11.3], [-3.44, -8.02, 12.65], [1.44, -7.0, 13.32], [-0.17, -6.01, 14.09], [1.32, -6.96, 15.33], [1.16, -8.87, 16.09], [-3.67, -7.91, 16.5], [0.59, -4.44, 7.06], [-1.01, -3.44, 7.87], [-4.49, -5.34, 8.56], [-1.24, -3.3, 9.89], [-4.7, -5.2, 10.63], [0.19, -4.19, 11.3], [-4.87, -5.09, 12.66], [0.01, -4.09, 13.35], [-1.6, -3.09, 14.11], [-0.13, -4.05, 15.37], [-0.25, -5.95, 16.21], [-5.08, -4.96, 16.6], [-0.84, -1.51, 7.06], [-2.44, -0.52, 7.87], [-5.91, -2.41, 8.56], [-2.67, -0.37, 9.89], [0.38, -2.28, 10.63], [-1.24, -1.26, 11.3], [0.21, -2.19, 12.66], [-1.41, -1.18, 13.33], [-3.02, -0.16, 14.04], [-1.53, -1.15, 15.35], [-1.71, -3.05, 16.25], [-0.04, -2.01, 16.58], [0.19, -10.29, 7.06], [-1.41, -9.29, 7.87], [1.62, -11.19, 8.56], [-1.65, -9.15, 9.89], [1.41, -11.05, 10.63], [-0.22, -10.04, 11.3], [1.24, -10.97, 12.65], [-0.38, -9.95, 13.3], [-1.99, -8.93, 14.01], [-0.48, -9.91, 15.3], [-3.12, -0.14, 16.11], [0.96, -10.8, 16.46], [-3.07, -10.29, 7.06], [1.84, -9.29, 7.87], [-1.63, -11.19, 8.56], [1.61, -9.15, 9.89], [-1.85, -11.05, 10.63], [-3.47, -10.04, 11.3], [-2.01, -10.96, 12.65], [-3.64, -9.94, 13.3], [1.26, -8.94, 14.02], [-3.76, -9.89, 15.3], [-6.41, -0.1, 16.08], [-2.28, -10.83, 16.42], [-5.84, -2.04, 28.78], [-1.27, -1.39, 26.74], [-5.83, -2.03, 24.68], [-1.26, -1.36, 22.64], [-5.87, -2.04, 20.55], [-1.46, -1.06, 18.32], [-4.57, -4.64, 28.78], [-0.0, -3.99, 26.74], [-4.56, -4.63, 24.68], [0.01, -3.98, 22.64], [-4.64, -4.68, 20.56], [-0.01, -3.97, 18.36], [-3.3, -7.24, 28.78], [1.26, -6.59, 26.74], [-3.3, -7.23, 24.68], [1.26, -6.6, 22.62], [-3.35, -7.27, 20.55], [1.38, -6.89, 18.31], [-2.03, -9.84, 28.78], [-3.98, -9.19, 26.74], [-2.03, -9.83, 24.68], [-3.98, -9.2, 22.61], [-2.05, -9.83, 20.54], [-3.82, -9.6, 18.3], [-3.22, -0.74, 28.78], [-5.16, -0.09, 26.74], [-3.21, -0.73, 24.68], [-5.15, -0.08, 22.61], [-3.18, -0.69, 20.6], [-5.0, -0.36, 18.46], [-1.95, -3.34, 28.78], [-3.89, -2.69, 26.74], [-1.94, -3.33, 24.68], [-3.89, -2.68, 22.62], [-1.88, -3.29, 20.61], [-3.83, -2.77, 18.6], [-0.68, -5.94, 28.78], [-2.62, -5.29, 26.74], [-0.68, -5.93, 24.68], [-2.63, -5.28, 22.61], [-0.65, -5.92, 20.57], [-2.67, -5.16, 18.6], [0.59, -8.54, 28.78], [-1.36, -7.89, 26.74], [0.59, -8.53, 24.68], [-1.37, -7.87, 22.61], [0.57, -8.54, 20.5], [-1.51, -7.57, 18.43], [1.86, -11.14, 28.78], [-0.09, -10.49, 26.74], [1.86, -11.13, 24.68], [-0.09, -10.45, 22.62], [1.85, -11.13, 20.52], [-0.34, -10.07, 18.28]], "relaxed_positions_A": [[-1.24, -7.36, 7.06], [-2.84, -6.37, 7.87], [0.19, -8.27, 8.56], [-3.07, -6.22, 9.89], [-0.02, -8.13, 10.63], [-1.64, -7.11, 11.3], [-0.21, -8.01, 12.66], [-1.85, -6.98, 13.33], [-3.44, -5.98, 14.03], [-1.91, -6.95, 15.36], [-2.1, -8.93, 16.1], [-0.46, -7.89, 16.31], [-2.67, -4.44, 7.06], [-4.27, -3.44, 7.87], [-1.23, -5.34, 8.56], [-4.5, -3.3, 9.89], [-1.45, -5.2, 10.63], [-3.07, -4.19, 11.3], [-1.64, -5.08, 12.67], [-3.28, -4.05, 13.34], [-4.87, -3.05, 14.03], [-3.35, -4.02, 15.39], [-3.55, -5.99, 16.09], [-1.89, -4.97, 16.39], [-4.09, -1.51, 7.06], [-5.69, -0.52, 7.87], [-2.66, -2.41, 8.56], [-5.92, -0.37, 9.89], [-2.87, -2.28, 10.63], [-4.5, -1.26, 11.3], [-3.06, -2.16, 12.66], [-4.71, -1.13, 13.32], [-6.31, -0.13, 14.03], [-4.79, -1.09, 15.35], [-5.0, -3.03, 16.09], [-3.33, -2.04, 16.37], [-4.5, -7.36, 7.06], [0.41, -6.37, 7.87], [-3.06, -8.27, 8.56], [0.18, -6.22, 9.89], [-3.27, -8.13, 10.63], [-4.9, -7.11, 11.3], [-3.47, -8.0, 12.65], [1.39, -6.98, 13.33], [-0.21, -5.99, 14.09], [1.31, -6.94, 15.33], [1.15, -8.86, 16.14], [-3.67, -7.88, 16.43], [0.59, -4.44, 7.06], [-1.01, -3.44, 7.87], [-4.49, -5.34, 8.56], [-1.24, -3.3, 9.89], [-4.7, -5.2, 10.63], [0.19, -4.19, 11.3], [-4.89, -5.08, 12.65], [-0.03, -4.07, 13.36], [-1.63, -3.07, 14.11], [-0.13, -4.04, 15.37], [-0.26, -5.95, 16.23], [-5.08, -4.93, 16.54], [-0.84, -1.51, 7.06], [-2.44, -0.52, 7.87], [-5.91, -2.41, 8.56], [-2.67, -0.37, 9.89], [0.38, -2.28, 10.63], [-1.24, -1.26, 11.3], [0.19, -2.17, 12.65], [-1.44, -1.15, 13.35], [-3.05, -0.14, 14.05], [-1.52, -1.13, 15.35], [-1.7, -3.03, 16.25], [-0.03, -2.0, 16.53], [0.19, -10.29, 7.06], [-1.41, -9.29, 7.87], [1.62, -11.19, 8.56], [-1.65, -9.15, 9.89], [1.41, -11.05, 10.63], [-0.22, -10.04, 11.3], [1.21, -10.95, 12.66], [-0.42, -9.92, 13.32], [-2.02, -8.91, 14.02], [-0.48, -9.89, 15.32], [-3.13, -0.13, 16.14], [0.96, -10.8, 16.37], [-3.07, -10.29, 7.06], [1.84, -9.29, 7.87], [-1.63, -11.19, 8.56], [1.61, -9.15, 9.89], [-1.85, -11.05, 10.63], [-3.47, -10.04, 11.3], [-2.04, -10.93, 12.65], [-3.69, -9.9, 13.32], [1.22, -8.91, 14.04], [-3.77, -9.86, 15.31], [-6.41, -0.08, 16.12], [-2.28, -10.82, 16.34], [-5.85, -2.05, 28.78], [-1.28, -1.4, 26.75], [-5.85, -2.05, 24.69], [-1.26, -1.37, 22.66], [-5.88, -2.06, 20.57], [-1.48, -1.04, 18.35], [-4.58, -4.65, 28.78], [-0.02, -4.0, 26.75], [-4.58, -4.65, 24.69], [-0.0, -4.0, 22.67], [-4.67, -4.7, 20.58], [-0.04, -3.96, 18.39], [-3.31, -7.25, 28.78], [1.25, -6.6, 26.75], [-3.31, -7.25, 24.69], [1.25, -6.63, 22.64], [-3.38, -7.29, 20.58], [1.37, -6.9, 18.35], [-2.05, -9.85, 28.78], [-3.99, -9.21, 26.75], [-2.04, -9.85, 24.69], [-3.99, -9.21, 22.63], [-2.06, -9.85, 20.57], [-3.84, -9.63, 18.34], [-3.23, -0.75, 28.78], [-5.17, -0.1, 26.75], [-3.22, -0.74, 24.69], [-5.16, -0.1, 22.63], [-3.18, -0.71, 20.64], [-4.99, -0.38, 18.49], [-1.96, -3.35, 28.78], [-3.91, -2.7, 26.75], [-1.96, -3.35, 24.69], [-3.9, -2.7, 22.63], [-1.89, -3.29, 20.64], [-3.83, -2.79, 18.62], [-0.69, -5.95, 28.78], [-2.64, -5.3, 26.75], [-0.69, -5.95, 24.69], [-2.65, -5.3, 22.62], [-0.68, -5.93, 20.6], [-2.69, -5.15, 18.64], [0.57, -8.55, 28.78], [-1.37, -7.9, 26.75], [0.58, -8.55, 24.69], [-1.38, -7.89, 22.63], [0.56, -8.56, 20.53], [-1.54, -7.54, 18.46], [1.84, -11.15, 28.78], [-0.1, -10.51, 26.75], [1.85, -11.15, 24.69], [-0.09, -10.46, 22.64], [1.85, -11.16, 20.55], [-0.37, -10.04, 18.31]], "largest_force_eV_per_A": 0.014}, "run_times": ["structure search with the learned potential PET-MAD and D3 (150 atoms): 237 s on 16 vCPUs (AMD EPYC).", "r²SCAN+rVV10 relaxation of a slab in our DFT code, 3 runs (54 to 150 atoms): 104 to 443 s each on 16 vCPUs (AMD EPYC, Intel Xeon).", "r²SCAN+rVV10 single point of a slab in our DFT code, 3 runs (54 to 150 atoms): 64 to 666 s each on 16 vCPUs (AMD EPYC, Intel Xeon)."]}